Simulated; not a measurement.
{"formula": "MgZn7O8", "space_group": "Cm", "property": "core-level binding energy in X-ray photoemission", "of": {"line": "O 1s"}, "method": {"name": "HSE06 without the valence electrons' spin–orbit coupling, with a core electron taken out of one atom in a supercell of 64 atoms, and the valence electrons relaxed (ΔSCF)", "program": "dft", "known_error": "In our tests without moments, this calculation in HSE06 missed 25 measured lines of B to Ti by 0.45 eV on average, mostly on the low side."}, "notes": ["The hole leaves the supercell charged. The DFT code adds 0.56 eV for its periodic images, with the electrons' permittivity of 4.0 to 4.1 that it gives in r²SCAN.", "Counted from the valence band's top, an energy tells as much of that top as of the atom's charge, and a spectrum that is counted from the Fermi level would lie higher.", "The sites of O are numbered as the structure lists them, and a value without a site is the mean over its atoms.", "The energies are the calculation's own, with no measured line to set their scale. In the supercell, the DFT code's search for a lower state of the electrons was off. Satellites, vibrations and surfaces are left out.", "The remaining notes are on the crystal's structure and ground state.", "The gap of an oxide of Zn, Cd, In or tetravalent Sn in r²SCAN is often half the real one."], "values": {"binding_energy_from_the_valence_band_top_eV": 527.22, "binding_energy_from_the_valence_band_top_by_site_eV": {"O1": 527.2, "O2": 527.23, "O3": 527.23, "O4": 527.2, "O5": 527.22, "O6": 527.24}, "counted_from": "the valence band's top"}, "structure": {"cell": {"a": 10.398, "b": 6.478, "c": 7.649, "beta": 132.82}, "sites": [["Mg", "2a", 0, 0, 0], ["Zn", "2a", 0.0854, 0, 0.6678], ["Zn", "2a", 0.5023, 0, 0.0019], ["Zn", "2a", 0.5832, 0, 0.6656], ["Zn", "4b", 0.2499, 0.2514, 0.4994], ["Zn", "4b", 0.3349, 0.2482, 0.167], ["O", "2a", 0.1894, 0, 0.9999], ["O", "2a", 0.2754, 0, 0.6672], ["O", "2a", 0.6926, 0, 0.0006], ["O", "2a", 0.775, 0, 0.6682], ["O", "4b", 0.0245, 0.2493, 0.166], ["O", "4b", 0.441, 0.2505, 0.5001]], "relaxed_in": "r²SCAN", "starting_structure": "an ordered model of a disordered alloy, made by putting other elements into a structure from the Materials Project or the Crystallography Open Database and relaxing it with the learned potential PET-OMat"}, "ground_state": {"method": "r²SCAN", "program": "dft", "energy_above_hull_meV_per_atom": 12, "magnetic_order": "none"}, "notes_on_the_results": {"notes": ["The same calculation in plain r²SCAN gives a mean of 528.85 eV. Part of that difference is the core's own, and alike in all of the element's crystals."]}, "run_times": {"this_property": ["HSE06 single point (16 atoms, 32 k-points): 28 s on 16 vCPUs (AMD EPYC).", "r²SCAN DFPT permittivity and Born charges with their ground state (16 atoms, 100 k-points, further k-points of its own for the field's response): 2.1 min on 16 vCPUs (AMD EPYC).", "pydefect, image-charge correction: 2 s on 4 vCPUs (Intel Xeon).", "HSE06 ΔSCF core-level binding energy from a ground state and a spin-polarised core-hole run, 6 runs (64 atoms, 2×2×2 k-mesh): 12 to 26 min each on 32 vCPUs (AMD EPYC), summing to 1.7 h.", "r²SCAN single point (16 atoms, 32 k-points): 9 s on 4 vCPUs (AMD EPYC).", "r²SCAN ΔSCF core-level binding energy from a ground state and a spin-polarised core-hole run, 6 runs (64 atoms, 2×2×2 k-mesh): 55 to 84 s each on 16 vCPUs (AMD EPYC), summing to 7.0 min.", "Together these used 58 vCPU-hours."]}}